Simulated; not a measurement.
{"step": "Al(iPr-amd)(CH3)* → Al(iPr-amd)* + CH3*", "abbreviations": {"iPr-amd": "N,N'-diisopropylacetamidinate, C8H17N2"}, "face": "NiAl(110)", "about": "Part of a network of reactions for the thermal atomic layer deposition of NiAl on itself. The slab was cut from the crystal at rev-vdW-DF2's lattice (a = 2.881 Å), and is 6.2 Å thick, with its lowest 50% of atoms held and Al and Ni outermost. In rev-vdW-DF2 it had the lowest surface energy of 8 endings of 5 low-index faces that aren't polar, each in its smallest cell, at chemical potentials midway between those of the film's equilibria with its two neighbouring solids. In rev-vdW-DF2's tests of this slab with Cl, CO and an adatom, a finer k-mesh than the energies' moved an energy of adsorption by up to 0.02 eV (1.2%), a wider cell (where the site was the same) by 0.01 eV (1.1%), and more held layers by 0.04 eV (2.9%), where the percentages are of those energies' mean size.", "method": "Plane-wave PAW DFT in our DFT code. rev-vdW-DF2 made the structures and vibrations, from starts that learned potentials proposed, and r²SCAN+rVV10, optB88-vdW and RPBE are single points on those structures. optB88-vdW is close kin to rev-vdW-DF2, so their agreement shows little, and RPBE has no dispersion, so it binds large fragments too weakly. A star marks what is adsorbed. Each fragment is alone in its cell on a clean face, where a film that grows is crowded and rough. Energies are electronic, with no zero-point energy unless they say so. The slab is Al56Ni56, with its lowest 56 atoms held, in a cell of 1.64 nm² by 25 Å, with a dipole correction. Its k-mesh is 2×2 shifted for structures and 3×3 for energies, which are extrapolated from a Gaussian smearing of 0.2 eV. Each energy had a search for lower electronic states. rev-vdW-DF2's also tested for a magnet, and the other methods have spin only where it found one. Wavenumbers are with the slab held still, so by the reduced mass the stretch of a bond to one of its atoms is too low, by up to about half where that atom is much the lighter. Reactants and products are each at their lowest found, and apart, from runs that aren't among those timed here. Atoms count as bonded within 1.22 times the sum of their covalent radii plus 0.1 Å, and hollows of different stacking aren't told apart.", "search": "The learned potential PET-MAD began 18 scans and 40 guesses with the bonds half made, and refined the lowest, which it also tried at 24 other places. Another learned potential climbed from 32 copies of the lowest tops. DFT tried 5 of the lowest paths, and a lower one may exist. Moves between sites and conformers are taken to be faster than the step. One calculator jumped between all these structures, which is the likely cause of any warning on its trajectory's energy.", "known_errors": ["Against 15 barriers of small molecules on Ru, Rh, Ir and NiAl, derived from measurements (three are those of functionals that match molecular beams, one of them RPBE), the mean absolute error was 0.41 eV (46% of the mean size) in rev-vdW-DF2, 0.50 (55%) in r²SCAN+rVV10, 0.35 (39%) in optB88-vdW and 0.16 (18%) in RPBE. On average rev-vdW-DF2 put the 7 from the gas 0.56 eV (77%) too low, the 5 splittings on the surface 0.29 eV (31%) too low and the 3 recombinations 0.28 eV (22%) too high. In rev-vdW-DF2, 29 differences between them of over 0.2 eV (0.87 on average) were 58% off, and 86% had the right sign. So rev-vdW-DF2 missed our pass mark (0.2 eV and 25%, with differences under 50% off and 85% right in sign). RPBE met it. Trends between faces are barely tested. No measured case had a halogen, a precursor or a large ligand, or was on Mo or a silicide.", "In all 26 whole reactions that were checked against tabulated enthalpies (of metal halides, carbonyls and RuO₄), all four methods put the way from the gaseous precursor to the film too far uphill, by a mean 1.6 to 1.9 eV a molecule (47% to 57% of the mean size). Their spread doesn't show this error, and how it's shared among the steps is unknown.", "A random 162 steps were searched again on PET-MAD alone, about three times as hard and from another seed. In rev-vdW-DF2 its top was over 0.1 eV lower (about 14% of a typical barrier) in 24, and that much higher in 11. Only 10 of the lower ones were converged saddles that lead to the products, and those were at most 0.5 eV lower.", "As a test of the program alone, VASP made r²SCAN+rVV10 single points on the same structures for 1099 steps of smaller fragments without spin. Its barriers differed from our DFT code's by a mean 0.004 eV (0.6% of their mean size), and by at most 0.03."], "outcome": "The top is a saddle that was converged on DFT's forces, with a negative curvature along its mode. DFT relaxations from its two sides gave the structures before and after it. Those could stop at 0.05 eV/Å, so either may be a shelf and no true minimum.", "top_above_the_reactants_eV": {"rev-vdW-DF2": 0.7, "r²SCAN+rVV10": 0.62, "optB88-vdW": 0.8, "RPBE": 0.44, "range": "0.36 eV, 56% of their mean size (0.18 eV without RPBE)"}, "reaction_energy_eV": {"rev-vdW-DF2": 0.39, "r²SCAN+rVV10": 0.21, "optB88-vdW": 0.53, "RPBE": 0.05, "range": "0.48 eV, 163% of their mean size (0.32 eV without RPBE)", "signs": "agree"}, "rates": {"about": "By transition-state theory, at kT/h over the highest in free energy of the top and the two sides, with no tunnelling, diffusion or count of equivalent paths. Where two fragments meet, a constant is per site, and is to be multiplied by both coverages. The adsorbate's atoms vibrate harmonically on a rigid slab, with imaginary modes and those under 50 cm⁻¹ raised to that, which understates the entropy of what is loosely bound.", "°C": [200, 300, 400], "forward": {"rev-vdW-DF2_zero_point_change_to_the_top_eV": -0.03, "rev-vdW-DF2_prefactor_over_the_top_at_300_°C_per_s": "2.8e+13", "log10_rate_constant_per_s": {"rev-vdW-DF2": [6.3, 7.6, 8.5], "r²SCAN+rVV10": [7.2, 8.3, 9.1], "optB88-vdW": [5.2, 6.7, 7.7], "RPBE": [9.1, 9.9, 10.4], "range": [3.9, 3.2, 2.7], "range_without_RPBE": [2.0, 1.6, 1.4]}}, "backward": {"rev-vdW-DF2_zero_point_change_to_the_top_eV": 0.01, "rev-vdW-DF2_prefactor_over_the_top_at_300_°C_per_s": "3.8e+12", "log10_rate_constant_per_s": {"rev-vdW-DF2": [9.2, 9.8, 10.2], "r²SCAN+rVV10": [8.2, 9.0, 9.5], "optB88-vdW": [9.6, 10.1, 10.5], "RPBE": [8.4, 9.1, 9.6], "range": [1.4, 1.1, 1.0], "range_without_RPBE": [1.4, 1.1, 1.0]}}}, "in_rev-vdW-DF2": {"apart": {"Al(iPr-amd)(CH3)*": "Al to 1 Al and 1 Ni; N to 1 Al", "Al(iPr-amd)*": "Al to 2 Al and 2 Ni", "CH3*": "C to 1 Al and 2 Ni"}, "along_the_path": {"before": {"eV_against_the_top_on_the_structures_mesh": -0.19, "parting_Al1–C2_Å": 2.1, "bonded": "Al to 2 Al and 2 Ni; C to 1 Ni"}, "top": {"eV_against_the_top_on_the_structures_mesh": 0.0, "parting_Al1–C2_Å": 2.96, "bonded": "Al to 2 Al and 2 Ni; C to 1 Ni"}, "after": {"eV_against_the_top_on_the_structures_mesh": -0.06, "parting_Al1–C2_Å": 3.56, "bonded": "Al to 2 Al and 2 Ni; C to 1 Al and 2 Ni"}}, "at_the_top": {"bonds_to_the_slab_Å": {"Al1–Ni(s)": [2.32, 2.49], "Al1–Al(s)": [2.87, 2.88], "C2–Ni(s)": [2.07]}, "own_bonds_Å": {"Al1–C10": 2.36, "C6–C10": 1.5, "Al1–N11": 1.94, "C10–N11": 1.34, "N11–C12": 1.46, "C12–C14": 1.53, "C12–C18": 1.53, "Al1–N22": 1.93, "C10–N22": 1.34, "N22–C23": 1.46, "C23–C25": 1.53, "C23–C29": 1.53}, "bader_charge_e": 0.6, "bader_charges_e": {"Al1": 1.86, "C2": -0.38, "C6": 0.02, "C10": 0.97, "N11": -1.36, "C12": 0.39, "C14": 0.02, "C18": 0.02, "N22": -1.38, "C23": 0.37, "C25": 0.02, "C29": 0.02}, "work_function_eV": {"clean": 4.87, "with_it": 3.65}, "d_band_centre_of_the_bonded_atoms_when_clean_eV": -1.54, "largest_move_of_a_slab_atom_Å": 0.36, "wavenumbers_cm-1": "32i 37 41 46 55 62 82 85 91 102 116 120 157 180 196 216 232 238 245 268 282 285 292 364 377 406 414 430 465 501 533 565 606 667 685 788 821 865 899 901 910 921 923 1003 1012 1073 1107 1119 1120 1148 1159 1207 1236 1297 1310 1337 1340 1344 1347 1348 1356 1367 1369 1401 1410 1425 1427 1429 1433 1441 1443 1447 1450 1452 1460 1495 2677 2865 2900 2919 2921 2927 2938 2943 2956 2960 2989 2995 3004 3006 3006 3009 3010 3010 3013 3092", "structure_Å": "Al1 0.00 0.00 1.86; C2 -2.58 -1.46 1.83; H3 -3.08 -0.61 2.33; H4 -3.36 -2.27 1.81; H5 -1.82 -1.85 2.53; C6 0.21 -0.36 5.69; H7 0.78 0.49 6.10; H8 -0.80 -0.32 6.14; H9 0.70 -1.28 6.00; C10 0.12 -0.25 4.20; N11 -0.54 0.74 3.57; C12 -1.20 1.86 4.22; H13 -1.07 1.76 5.31; C14 -0.55 3.18 3.79; H15 -1.00 4.03 4.33; H16 0.53 3.18 3.99; H17 -0.70 3.36 2.72; C18 -2.70 1.86 3.92; H19 -3.17 0.93 4.27; H20 -3.20 2.71 4.40; H21 -2.87 1.95 2.83; N22 0.65 -1.10 3.31; C23 1.48 -2.28 3.52; H24 1.75 -2.60 2.50; C25 0.72 -3.44 4.15; H26 1.35 -4.35 4.15; H27 -0.18 -3.67 3.57; H28 0.42 -3.24 5.19; C29 2.81 -1.96 4.22; H30 3.32 -1.13 3.71; H31 3.47 -2.84 4.17; H32 2.68 -1.69 5.28; Al(s) 1.00 -1.84 -0.10; Al(s) -1.41 1.59 -0.09; Ni(s) -1.49 -1.00 0.13; Ni(s) 0.96 0.69 -0.14"}}, "notes": ["Whatever has over nine atoms other than H is in a wider cell than the rest. Each energy is taken against its own cell's clean slab."], "run_times": ["a search for a fragment's poses with the learned potential PET-MAD (144 atoms): 1,346 s on 16 vCPUs (AMD EPYC).", "a search for a step's saddles with the learned potential PET-MAD (144 atoms): 2,728 s on 16 vCPUs (AMD EPYC).", "rev-vdW-DF2 search for a saddle and its ends in our DFT code, with the learned potential PET-MAD choosing the steps, 2 runs (144 atoms): 1,296 to 2,261 s each on 16 vCPUs (AMD EPYC).", "rev-vdW-DF2 relaxation of a slab in our DFT code (112 atoms): 39 s on 16 vCPUs (AMD EPYC).", "rev-vdW-DF2 single point on a slab in our DFT code, with a search for lower electronic states, 3 runs (112 to 144 atoms): 30 to 389 s each on 16 vCPUs (AMD EPYC).", "r²SCAN+rVV10 single point on a slab in our DFT code, with a search for lower electronic states, 2 runs (112 to 144 atoms): 181 to 369 s each on 16 vCPUs (AMD EPYC, Intel Xeon).", "optB88-vdW single point on a slab in our DFT code, with a search for lower electronic states, 2 runs (112 to 144 atoms): 49 to 122 s each on 16 vCPUs (AMD EPYC).", "RPBE single point on a slab in our DFT code, with a search for lower electronic states, 2 runs (112 to 144 atoms): 39 to 117 s each on 16 vCPUs (AMD EPYC, Intel Xeon).", "searches for saddles and their ends with a learned potential, and not DFT (144 atoms): 15 s on one shared H100.", "rev-vdW-DF2 force constants of an adsorbate by finite differences in our DFT code, 6 runs (144 atoms): 745 to 2,077 s each on 16 vCPUs (AMD EPYC, Intel Xeon)."]}